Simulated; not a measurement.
{"formula": "KFeTiS3", "space_group": "Cmcm", "property": "electric field gradients and quadrupole couplings", "method": {"name": "r²SCAN", "program": "dft", "known_error": "In our tests on 74 crystals, none a known magnet or with a U, 83 quadrupole couplings lay typically 10% from the measured ones, but small ones can be far off, and in four salts with nearly degenerate d orbitals Fe's Mössbauer splittings were mostly 1.6 to 3 times too large."}, "notes": ["The gradients are for atoms at rest. Vzz is the tensor's principal value of largest size. A coupling is the size of eQVzz/h, for the isotope's tabulated quadrupole moment Q (Stone, IAEA, INDC(NDS)-0833, 2021). A site's number counts its element's sites in the structure's order.", "The gradients are those of the magnetic state, whose order, uneven filling of the orbitals or slight distortion can give a site a gradient or an asymmetry that the structure's symmetry forbids. Where it makes a site's atoms differ, the largest is given. An NQR line leaves out the hyperfine field of that order, which would split it.", "The remaining notes are on the crystal's structure and ground state.", "r²SCAN's large moments can open a gap in a chalcogenide or pnictide of Fe, Co or Ni that is really a metal, as FeSe is, though a real gap may also be over twice as wide.", "r²SCAN can choose the wrong magnetic order, or give one to a crystal that really has none.", "r²SCAN puts the magnetic metals Cr, Fe and Co too low in energy beside many of their compounds, so this crystal's energy above the hull may be too high."], "caution": "Some of these results are doubtful; see the notes after them.", "structure": {"cell": {"a": 3.615, "b": 14.346, "c": 9.49}, "sites": [["K", "4c", 0, 0.2533, 0.25], ["Fe", "4c", 0, 0.5284, 0.25], ["Ti", "4a", 0, 0, 0], ["S", "4c", 0, 0.9335, 0.25], ["S", "8f", 0, 0.3847, 0.5532]], "relaxed_in": "r²SCAN", "starting_structure": "a calculated one from the Alexandria database"}, "values": {"sites": {"K": {"Vzz_1e21_V_per_m2": 1.34, "asymmetry": 0.95, "isotope": "39K", "quadrupole_coupling_size_MHz": 1.96, "highest_NQR_line_MHz": 1.12}, "Fe": {"Vzz_1e21_V_per_m2": 3.67, "asymmetry": 0.86}, "Ti": {"Vzz_1e21_V_per_m2": -1.64, "asymmetry": 0.61, "Vzz_axis": "at 73° to its shortest bond (to S)", "isotope": "49Ti", "quadrupole_coupling_size_MHz": 9.8, "highest_NQR_line_MHz": 2.02}, "S1": {"Vzz_1e21_V_per_m2": -2.51, "asymmetry": 0.26, "isotope": "33S", "quadrupole_coupling_size_MHz": 4.21, "highest_NQR_line_MHz": 2.13}, "S2": {"Vzz_1e21_V_per_m2": -0.66, "asymmetry": 0.83, "isotope": "33S", "quadrupole_coupling_size_MHz": 1.11, "highest_NQR_line_MHz": 0.614}}}, "ground_state": {"method": "r²SCAN", "program": "dft", "energy_above_hull_meV_per_atom": 3, "magnetic_order": "antiferromagnetic"}, "notes_on_the_results": {"notes": ["Where the asymmetry is near 1, Vzz's sign and axis say little."]}, "run_times": {"this_property": ["r²SCAN single point with electric field gradients (24 atoms, 90 k-points, spin-polarised): 39 s on 16 vCPUs (Intel Xeon)."]}}